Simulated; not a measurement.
{"formula": "C11H15N3OS", "space_group": "P-1", "property": "band gap", "method": {"name": "HSE06, without phonons or spin–orbit coupling, but for the values that name the coupling", "program": "dft", "known_error": ""}, "notes": ["Coordinates of k are in the reciprocal axes of the conventional cell."], "structure": {"cell": {"a": 4.525, "b": 9.555, "c": 13.462, "alpha": 88.03, "beta": 87.79, "gamma": 78.3}, "sites": [["C", "2i", 0.0417, 0.4227, 0.1335], ["C", "2i", 0.0816, 0.3459, 0.7781], ["C", "2i", 0.2088, 0.4532, 0.836], ["C", "2i", 0.25, 0.8049, 0.8627], ["C", "2i", 0.2674, 0.9576, 0.3147], ["C", "2i", 0.3354, 0.3561, 0.5261], ["C", "2i", 0.363, 0.3237, 0.4159], ["C", "2i", 0.4198, 0.8616, 0.7078], ["C", "2i", 0.4412, 0.0356, 0.2538], ["C", "2i", 0.4461, 0.8265, 0.6007], ["C", "2i", 0.4638, 0.0097, 0.1491], ["H", "2i", 0.042, 0.6027, 0.2859], ["H", "2i", 0.0721, 0.7054, 0.1758], ["H", "2i", 0.1426, 0.3628, 0.1984], ["H", "2i", 0.1388, 0.3302, 0.3856], ["H", "2i", 0.2208, 0.46, 0.0897], ["H", "2i", 0.2105, 0.4646, 0.5386], ["H", "2i", 0.2184, 0.2817, 0.5668], ["H", "2i", 0.263, 0.2623, 0.7498], ["H", "2i", 0.2195, 0.8312, 0.5734], ["H", "2i", 0.3228, 0.4008, 0.9017], ["H", "2i", 0.3782, 0.4951, 0.7904], ["H", "2i", 0.3586, 0.9153, 0.9823], ["H", "2i", 0.4677, 0.4019, 0.3738], ["H", "2i", 0.4557, 0.0945, 0.4424], ["H", "2i", 0.4418, 0.6549, 0.4425], ["O", "2i", 0.3455, 0.9229, 0.1067], ["N", "2i", 0.1191, 0.8962, 0.3645], ["N", "2i", 0.2649, 0.7822, 0.7669], ["N", "2i", 0.3709, 0.9056, 0.9049], ["S", "2i", 0.0732, 0.7037, 0.947]], "relaxed_in": "r²SCAN+rVV10", "starting_structure": "a measured one from the Crystallography Open Database"}, "values": {"band_gap_eV": 3.73, "gap_type": "direct", "valence_top_at": "zone-boundary point k = (0.5, 0.5, 0)", "conduction_bottom_at": "zone-boundary point k = (0.5, 0.5, 0)", "least_direct_gap_eV": 3.73, "band_gap_with_spin_orbit_eV": 3.73}, "ground_state": {"method": "r²SCAN+rVV10", "program": "dft", "energy_above_hull_meV_per_atom": 166, "band_gap_eV": 2.97, "magnetic_order": "none"}, "notes_on_the_results": {"notes": ["Spin–orbit coupling doesn't change the gap in r²SCAN on this structure, and so is taken not to change HSE06's.", "The remaining notes are on the crystal's structure and ground state.", "Its volume ends 5% smaller than in the measured structure from which it began. The calculation leaves out thermal and zero-point expansion."]}, "run_times": {"this_property": ["HSE06 single point with band energies (62 atoms, 20 k-points, bands at 6 k-points): 31 s on 32 vCPUs (AMD EPYC).", "r²SCAN single point, 2 runs (62 atoms): 7 s (16 k-points) and 19 s (80 k-points) on 16 vCPUs (AMD EPYC).", "r²SCAN single point with band energies, 3 runs (62 atoms, 16 k-points): from 11 s (bands at 45 k-points) to 25 s (bands at 101 k-points) on 16 vCPUs (AMD EPYC), summing to 48 s.", "r²SCAN+SOC single point with band energies (62 atoms, 16 k-points, with a search for the band edges over many further k-points): 19 s on 16 vCPUs (AMD EPYC).", "Together these used 41 vCPU-minutes.", "Of these, the runs added for a study of the band edges with spin–orbit coupling (methods run: r²SCAN, r²SCAN+SOC) used 25 vCPU-minutes.", "A calculation may also rest on runs that weren't added for it."]}}